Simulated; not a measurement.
{"formula": "C20H20N4O6S2", "space_group": "P-1", "property": "Bader charges", "method": {"name": "r²SCAN+rVV10, with Bader's analysis of the density", "program": "our DFT code", "known_error": "In our tests on over 100 crystals, our DFT code's and VASP's mean charges of an element differed by 0.01 e in the median, and by about 0.3 e at most, in perchlorates, where our DFT code's match a calculation with all the electrons."}, "notes": ["Sites are numbered by element in the order of the structure's list, and are given only where an element's atoms differ by 0.05 e or more.", "A Bader charge is not an oxidation state: in a salt it's usually smaller, and in an alloy it also counts how the atoms share the space.", "Our own script averages the atoms' charges, and gives any maximum of the density on a bond between two like atoms of a non-metal or metalloid to those atoms.", "The remaining notes are on the crystal's structure and ground state.", "In a crystal of molecules, the gap in r²SCAN+rVV10 was typically 35 to 45% narrower than by G₀W₀ in our tests."], "values": {"mean_charges_e": {"C": 0.13, "H": 0.22, "O": -1.41, "N": -1.35, "S": 3.39}, "charges_of_unlike_sites_e": {"C1": -0.01, "C2": 0.0, "C3": -0.19, "C4": -0.02, "C5": -0.04, "C6": 0.43, "C7": 0.04, "C8": 1.11, "C9": -0.01, "C10": 0.0, "H1": 0.09, "H2": 0.12, "H3": 0.55, "H4": 0.09, "H5": 0.06, "H6": 0.1, "H7": 0.5, "H8": 0.51, "H9": 0.1, "H10": 0.11}, "mean_basin_volumes_Å3": {"C": 10.1, "H": 4.8, "O": 17.8, "N": 15.3, "S": 5.1}}, "structure": {"cell": {"a": 6.905, "b": 8.064, "c": 9.382, "alpha": 111.83, "beta": 93, "gamma": 97.71}, "sites": [["C", "2i", 0.036, 0.2293, 0.0672], ["C", "2i", 0.0634, 0.496, 0.9412], ["C", "2i", 0.0748, 0.6352, 0.882], ["C", "2i", 0.1607, 0.223, 0.9524], ["C", "2i", 0.1727, 0.3525, 0.89], ["C", "2i", 0.235, 0.0429, 0.4611], ["C", "2i", 0.2885, 0.0893, 0.3413], ["C", "2i", 0.3176, 0.7477, 0.3429], ["C", "2i", 0.3595, 0.9595, 0.2171], ["C", "2i", 0.3745, 0.7917, 0.2171], ["H", "2i", 0.0247, 0.1269, 0.1162], ["H", "2i", 0.1809, 0.1344, 0.5619], ["H", "2i", 0.2196, 0.848, 0.5564], ["H", "2i", 0.2455, 0.1139, 0.9121], ["H", "2i", 0.2675, 0.347, 0.8008], ["H", "2i", 0.2772, 0.2228, 0.3445], ["H", "2i", 0.2779, 0.5594, 0.4423], ["H", "2i", 0.3981, 0.498, 0.2753], ["H", "2i", 0.4036, 0.9933, 0.1207], ["H", "2i", 0.4255, 0.6903, 0.1206], ["O", "2i", 0.1986, 0.4808, 0.6102], ["O", "2i", 0.2199, 0.8094, 0.7204], ["O", "2i", 0.4392, 0.6654, 0.8315], ["N", "2i", 0.2493, 0.8765, 0.4599], ["N", "2i", 0.3279, 0.589, 0.3529], ["S", "2i", 0.2457, 0.6466, 0.7494]], "relaxed_in": "r²SCAN+rVV10", "starting_structure": "a measured one from the Crystallography Open Database"}, "ground_state": {"method": "r²SCAN+rVV10", "program": "our DFT code", "energy_above_hull_meV_per_atom": 185, "magnetic_order": "none"}, "notes_on_the_results": {"notes": ["The remaining notes are on the crystal's structure and ground state.", "Its volume ends 8% smaller than in the measured structure from which it began. The calculation leaves out thermal and zero-point expansion."]}, "run_times": {"this_property": ["Our DFT code, r²SCAN+rVV10 single point with Bader charges (52 atoms, 96 k-points): 41 s on 16 vCPUs (Intel Xeon)."]}}